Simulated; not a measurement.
{"step": "CHCO* → CHC* + O*", "face": "Ru(10-11)", "about": "Part of a network of reactions for the thermal atomic layer deposition of Ru on itself. The slab was cut from the crystal at rev-vdW-DF2's lattice (a = 2.711, c = 4.276 Å), and is 6.5 Å thick, with its lowest 50% of atoms held. In rev-vdW-DF2 its surface energy is 10% above that of the lowest face that was tried, (0001). In rev-vdW-DF2's tests of this slab with Cl, CO and an adatom, a finer k-mesh than the energies' moved an energy of adsorption by up to 0.02 eV (1.0%), a wider cell (where the site was the same) by 0.008 eV (0.4%), and more held layers by 0.09 eV (4.8%), where the percentages are of those energies' mean size.", "method": "Plane-wave PAW DFT in our DFT code. rev-vdW-DF2 made the structures and vibrations, from starts that learned potentials proposed, and r²SCAN+rVV10, optB88-vdW and RPBE are single points on those structures. optB88-vdW is close kin to rev-vdW-DF2, so their agreement shows little, and RPBE has no dispersion, so it binds large fragments too weakly. A star marks what is adsorbed. Each fragment is alone in its cell on a clean face, where a film that grows is crowded and rough. Energies are electronic, with no zero-point energy unless they say so. The slab is Ru56, with its lowest 28 atoms held, in a cell of 0.93 nm² by 22.5 Å, with a dipole correction. Its k-mesh is 2×2 shifted for structures and 3×3 for energies, which are extrapolated from a Gaussian smearing of 0.2 eV. Each energy had a search for lower electronic states. rev-vdW-DF2's also tested for a magnet, and the other methods have spin only where it found one. Wavenumbers are with the slab held still, so by the reduced mass the stretch of a bond to one of its atoms is too low, by up to about half where that atom is much the lighter. Reactants and products are each at their lowest found, and apart, from runs that aren't among those timed here. Atoms count as bonded within 1.22 times the sum of their covalent radii plus 0.1 Å, and hollows of different stacking aren't told apart.", "search": "The learned potential PET-MAD began 18 scans and 40 guesses with the bonds half made, and refined the lowest, which it also tried at 24 other places. Another learned potential climbed from 32 copies of the lowest tops. DFT tried 2 of the lowest paths, and a lower one may exist. Moves between sites and conformers are taken to be faster than the step. One calculator jumped between all these structures, which is the likely cause of any warning on its trajectory's energy.", "known_errors": ["Against 15 barriers of small molecules on Ru, Rh, Ir and NiAl, derived from measurements (three are those of functionals that match molecular beams, one of them RPBE), the mean absolute error was 0.41 eV (46% of the mean size) in rev-vdW-DF2, 0.50 (55%) in r²SCAN+rVV10, 0.35 (39%) in optB88-vdW and 0.16 (18%) in RPBE. On average rev-vdW-DF2 put the 7 from the gas 0.56 eV (77%) too low, the 5 splittings on the surface 0.29 eV (31%) too low and the 3 recombinations 0.28 eV (22%) too high. In rev-vdW-DF2, 29 differences between them of over 0.2 eV (0.87 on average) were 58% off, and 86% had the right sign. So rev-vdW-DF2 missed our pass mark (0.2 eV and 25%, with differences under 50% off and 85% right in sign). RPBE met it. Trends between faces are barely tested. No measured case had a halogen, a precursor or a large ligand, or was on Mo or a silicide.", "A random 162 steps were searched again on PET-MAD alone, about three times as hard and from another seed. In rev-vdW-DF2 its top was over 0.1 eV lower (about 14% of a typical barrier) in 24, and that much higher in 11. Only 10 of the lower ones were converged saddles that lead to the products, and those were at most 0.5 eV lower.", "As a test of the program alone, VASP made r²SCAN+rVV10 single points on the same structures for 1099 steps of smaller fragments without spin. Its barriers differed from our DFT code's by a mean 0.004 eV (0.6% of their mean size), and by at most 0.03."], "outcome": "The top is a saddle that was converged on DFT's forces, with a negative curvature along its mode. DFT relaxations from its two sides gave the structures before and after it. Those could stop at 0.05 eV/Å, so either may be a shelf and no true minimum.", "top_above_the_reactants_eV": {"rev-vdW-DF2": 0.78, "r²SCAN+rVV10": 0.88, "optB88-vdW": 0.72, "RPBE": 0.79, "range": "0.16 eV, 20% of their mean size (0.16 eV without RPBE)"}, "reaction_energy_eV": {"rev-vdW-DF2": -0.94, "r²SCAN+rVV10": -0.98, "optB88-vdW": -0.91, "RPBE": -0.93, "range": "0.07 eV, 7% of their mean size (0.07 eV without RPBE)", "signs": "agree"}, "rates": {"about": "By transition-state theory, at kT/h over the highest in free energy of the top and the two sides, with no tunnelling, diffusion or count of equivalent paths. Where two fragments meet, a constant is per site, and is to be multiplied by both coverages. The adsorbate's atoms vibrate harmonically on a rigid slab, with imaginary modes and those under 50 cm⁻¹ raised to that, which understates the entropy of what is loosely bound.", "°C": [200, 300, 400], "forward": {"rev-vdW-DF2_zero_point_change_to_the_top_eV": -0.04, "rev-vdW-DF2_prefactor_over_the_top_at_300_°C_per_s": "5.3e+12", "log10_rate_constant_per_s": {"rev-vdW-DF2": [4.8, 6.2, 7.2], "r²SCAN+rVV10": [3.8, 5.4, 6.5], "optB88-vdW": [5.4, 6.7, 7.7], "RPBE": [4.7, 6.1, 7.1], "range": [1.6, 1.3, 1.2], "range_without_RPBE": [1.6, 1.3, 1.2]}}, "backward": {"rev-vdW-DF2_zero_point_change_to_the_top_eV": -0.01, "rev-vdW-DF2_prefactor_over_the_top_at_300_°C_per_s": "5.5e+12", "log10_rate_constant_per_s": {"rev-vdW-DF2": [-5.5, -2.3, -0.1], "r²SCAN+rVV10": [-7.0, -3.6, -1.1], "optB88-vdW": [-4.6, -1.6, 0.6], "RPBE": [-5.6, -2.4, -0.1], "range": [2.4, 2.0, 1.7], "range_without_RPBE": [2.4, 2.0, 1.7]}}}, "in_rev-vdW-DF2": {"apart": {"CHCO*": "C to 3 Ru; C to 2 Ru; O to 2 Ru", "CHC*": "C to 4 Ru; C to 2 Ru", "O*": "O to 3 Ru"}, "along_the_path": {"before": {"eV_against_the_top_on_the_structures_mesh": -0.76, "parting_C3–O4_Å": 1.35, "bonded": "C to 2 Ru (×2); O to 2 Ru"}, "top": {"eV_against_the_top_on_the_structures_mesh": 0.0, "parting_C3–O4_Å": 1.89, "bonded": "C to 2 Ru (×2); O to 2 Ru"}, "after": {"eV_against_the_top_on_the_structures_mesh": -1.34, "parting_C3–O4_Å": 4.09, "bonded": "C to 3 Ru (×2); O to 3 Ru"}}, "at_the_top": {"bonds_to_the_slab_Å": {"C1–Ru(s)": [2.13, 2.16], "C3–Ru(s)": [1.94, 2.14], "O4–Ru(s)": [1.99, 2.02]}, "own_bonds_Å": {"C1–H2": 1.09, "C1–C3": 1.38}, "bader_charge_e": -1.18, "bader_charges_e": {"C1": -0.32, "H2": 0.11, "C3": -0.2, "O4": -0.77}, "work_function_eV": {"clean": 5.2, "with_it": 5.13}, "d_band_centre_of_the_bonded_atoms_when_clean_eV": -1.38, "largest_move_of_a_slab_atom_Å": 0.13, "wavenumbers_cm-1": "491i 228 292 333 369 443 475 562 671 908 1271 3097", "structure_Å": "C1 0.00 0.00 1.57; H2 0.14 0.53 2.51; C3 -0.93 -0.93 1.15; O4 -2.80 -0.76 1.39; Ru(s) -0.79 0.63 -0.30; Ru(s) 1.41 -0.76 0.12; Ru(s) -0.81 -2.22 -0.29; Ru(s) -3.42 0.62 0.10; Ru(s) -3.43 -2.18 0.10"}}, "run_times": ["a search for a fragment's poses with the learned potential PET-MAD (60 atoms): 244 s on 16 vCPUs (AMD EPYC).", "a search for a step's saddles with the learned potential PET-MAD (60 atoms): 435 s on 16 vCPUs (AMD EPYC).", "rev-vdW-DF2 search for a saddle and its ends in our DFT code, with the learned potential PET-MAD choosing the steps (60 atoms): 549 s on 16 vCPUs (AMD EPYC).", "rev-vdW-DF2 relaxation of a slab in our DFT code (56 atoms): 27 s on 16 vCPUs (AMD EPYC).", "rev-vdW-DF2 single point on a slab in our DFT code, with a search for lower electronic states, 3 runs (56 to 60 atoms): 19 to 220 s each on 16 vCPUs (AMD EPYC).", "r²SCAN+rVV10 single point on a slab in our DFT code, with a search for lower electronic states, 2 runs (56 to 60 atoms): 134 to 394 s each on 16 vCPUs (AMD EPYC, Intel Xeon).", "optB88-vdW single point on a slab in our DFT code, with a search for lower electronic states, 2 runs (56 to 60 atoms): 45 to 54 s each on 16 vCPUs (AMD EPYC, Intel Xeon).", "RPBE single point on a slab in our DFT code, with a search for lower electronic states, 2 runs (56 to 60 atoms): 33 to 65 s each on 16 vCPUs (AMD EPYC, Intel Xeon).", "searches for saddles and their ends with a learned potential, and not DFT (60 atoms): 4 s on one shared H100.", "rev-vdW-DF2 force constants of an adsorbate by finite differences in our DFT code (60 atoms): 290 s on 16 vCPUs (AMD EPYC)."]}